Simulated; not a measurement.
{"molecule": "Co(O)H", "what": "How hydridooxocobalt ionises, takes up an electron and breaks into ions, in the gas", "formula": "HCoO", "about": "Each species is calculated as one molecule in vacuum, in its lowest form found. Molecules are chosen to fill series, and some have never been made.", "series": ["The ions of M(O)H, in the gas", "The ions of Co(O)X, in the gas", "The ions of Co(O)Hₙ, in the gas", "Ions by the loss of O from M(O)H, in the gas", "Ions by the loss of O from Co(O)X, in the gas", "Ions by the loss of O from Co(O)Hₙ, in the gas", "Ions by the loss of H from M(O)H, in the gas", "Ions by the loss of X from Co(O)X, in the gas"], "method": {"program": "PySCF 2.15.1, with density fitting. Our own code converges most of its orbitals, by direct minimisation, moves the atoms, and does some of its sums in a faster order.", "structures": "Relaxed in ωB97X-D3(BJ) and def2-TZVP (def2-SVP on C and H past 12 atoms), with core potentials beyond Kr, and with diffuse s and p functions for an anion. Differences of its forces gave the harmonic vibrations. Hirshfeld's charges and spins rest on spherical, spin-restricted Hartree–Fock atoms in their ground configurations, with fractional fillings.", "search": "A neutral's shapes, conformers and spins were searched with the learned potential OrbMol-v2, and then with DFT. Each ion was relaxed in its likely spins, first in def2-SVP, from the neutral's structure, from forms that the potential proposed and, with up to 8 atoms, from stretched and bent ones. It's the lowest form that any start reached, even if its bonds changed. Other isomers weren't searched for, and may lie lower.", "energies": "Differences of single points on those structures, with all electrons and scalar relativity (X2C), in x2c-TZVPPall with diffuse s, p and d functions (on H, x2c-TZVPall with a diffuse s). Each electronic state is the lowest found in ωB97X-D3(BJ), and the other methods start from it. Open shells are unrestricted, and so is a singlet where that was found to lower it. The main method is ωB97M-V, whose VV10 term is added after convergence, and B2GP-PLYP is a double hybrid. Each species has the spin that is lowest in ωB97M-V, unless all three other functionals put another lower. PBE0, and r²SCAN more so, tend to spread a hole or an extra electron too widely, which makes such ions too stable. An anion counts only if it holds its electron, in ωB97M-V and at its own structure, since the energy of one that doesn't depends on the basis.", "CCSD(T)": "On BHandHLYP's determinant of the same state, in x2c-QZVPPall with diffuse s to f functions (on H, x2c-TZVPPall with diffuse s and p). The empty orbitals are cut to the natural ones with fillings over about 10⁻⁴, and MP2 adds the rest. The valence is correlated, with the outer core of groups 1 to 12 and the filled d shell of groups 13 and 14. It isn't extrapolated to a complete basis.", "shared_terms": "Every method's value includes the same spin–orbit shift, from two-component X2C with Boettger's screening, in a split-valence basis, with 30% exact and 70% non-collinear Slater exchange, whose spin part is scaled where a transition metal's spin would otherwise change. In tests that scaling itself lowered a state by up to 0.14 eV (2% of an ionisation energy), and which states had it isn't recorded. The shift can also miss much of a degenerate level's lowering, which matters most in small radicals of heavy metals. Adiabatic values and thresholds are for 0 K, with the same unscaled zero-point energies. Vertical ones have none. An affinity is positive where the anion lies below the neutral."}, "checks_against_measurements": ["On 24 measured vertical ionisation energies of transition metals' compounds (d⁰ and d¹⁰ halides and oxides, metallocenes and two carbonyls), ωB97M-V is off by a mean of 0.22 eV (2.3%), which passes the limit of 5% that was set beforehand, as do its trends. It had no case like this one, so this counts as unchecked.", "On 23 measured adiabatic ionisation energies of transition metals' compounds (small oxides, carbonyls, Cp compounds and three monofluorides), ωB97M-V is off by a mean of 0.22 eV (2.9%), which passes the limit of 5% that was set beforehand, as do its trends. It had no case like this one, so this counts as unchecked.", "On 36 measured adiabatic electron affinities of transition metals' compounds (mostly oxides and carbonyls, with only two halides), ωB97M-V is off by a mean of 0.20 eV (9.8%), which passes the limit of 12% that was set beforehand, as do its trends. It had no case like this one, so this counts as unchecked.", "On 14 measured vertical detachment energies (two thirds of them of metal halides' closed-shell anions), ωB97M-V is off by a mean of 0.13 eV (2.7%), but that is too few to judge. It gave no value for 1 more. Its mean signed error is -2.0%, and its largest is 0.22 eV. Its differences between related molecules are 17% off, and 5 of the 5 that are clearly not zero have the right sign. The other methods' mean errors are PBE0-D3(BJ) 11.1% on 14, r²SCAN-D4 15.0% on 14, B2GP-PLYP-D3(BJ) 5.4% on 14, CCSD(T) 1.2% on 14.", "On 16 measured thresholds of dissociative ionisation (of halomethanes, three hydrides and three carbonyls), ωB97M-V is off by a mean of 0.25 eV (2.1%), which passes the limit of 3% that was set beforehand, as do its trends. It had no case like this one, so this counts as unchecked.", "Vertical affinities and the other thresholds have no check of their own."], "check_of_the_search": "120 of these molecules, of up to 25 atoms, were drawn at random and calculated again from other starts, with twice the search. Of 63 main-group ones, 59 kept their ionisation energies and adiabatic affinity within 0.05 eV (about 0.5% of an ionisation energy), and in 1 a value changed by over 0.2 eV or only one search found the ion. Of 57 with a transition metal, 54 kept their ionisation energies and adiabatic affinity within 0.05 eV (about 0.5% of an ionisation energy), and in none a value changed by over 0.2 eV or only one search found the ion.", "check_in_a_second_code": "Psi4 1.11 repeated ωB97M-V's single points for 56 small molecules drawn at random, from its own first guess and with no search for the electronic state. Of 99 adiabatic ionisation energies and affinities, 88 agree within 0.02 eV (about 0.2% of an ionisation energy, or 1% of an affinity), and 9 differ by over 0.1 eV. In 8 of those Psi4's total energies are the higher, as they would be if it stopped in a higher state. The median difference is 0.3 meV. ", "doubts": ["Some of these results are doubtful; see the notes after them."], "ionisation": {"vertical_ionisation_energy": {"eV": {"ωB97M-V": 10.98, "PBE0-D3(BJ)": 10.75, "r²SCAN-D4": 10.65, "B2GP-PLYP-D3(BJ)": 11.53, "CCSD(T)": 10.94}, "agreement": "They agree on its sign, and span 0.88 eV (8% of ωB97M-V's).", "of_which_eV": {"spin–orbit": 0.0}}, "adiabatic_ionisation_energy": {"the_ion_is": "rearranged", "eV": {"ωB97M-V": 6.38, "PBE0-D3(BJ)": 6.54, "r²SCAN-D4": 7.09, "B2GP-PLYP-D3(BJ)": 6.87, "CCSD(T)": 6.81}, "agreement": "They agree on its sign, and span 0.71 eV (11% of ωB97M-V's).", "of_which_eV": {"zero-point": 0.15, "spin–orbit": 0.0}}, "the_ion's_relaxation_from_the_neutral's_structure_in_ωB97M-V_eV": -4.75, "the_orbital_that_is_emptied_in_ωB97M-V": {"percent_on": {"H 1s": 55, "O 2p": 28, "Co 4s": 13}, "rms_radius_Å": 1.7, "without_that_electron_it_is_a": "sextet"}, "notes": ["Co(O)H⁺ has 1 stretched or broken Co–H bond (2.43 Å) and 1 new O–H contact at a bonding distance (0.97 Å).", "A spectrum is unlikely to show the adiabatic value, since that form is so unlike the neutral, and a barrier may lie between them."]}, "attachment": {"vertical_electron_affinity": {"eV": {"ωB97M-V": 2.39, "PBE0-D3(BJ)": 2.17, "r²SCAN-D4": 2.13, "B2GP-PLYP-D3(BJ)": 1.98, "CCSD(T)": 2.22}, "agreement": "They agree on its sign, and span 0.41 eV (17% of ωB97M-V's).", "of_which_eV": {"spin–orbit": 0.0}}, "adiabatic_electron_affinity": {"eV": {"ωB97M-V": 2.41, "PBE0-D3(BJ)": 2.18, "r²SCAN-D4": 2.14, "B2GP-PLYP-D3(BJ)": 1.98, "CCSD(T)": 2.23}, "agreement": "They agree on its sign, and span 0.43 eV (18% of ωB97M-V's).", "of_which_eV": {"zero-point": -0.01, "spin–orbit": 0.0}}, "anion's_vertical_detachment_energy": {"eV": {"ωB97M-V": 2.46, "PBE0-D3(BJ)": 2.24, "r²SCAN-D4": 2.2, "B2GP-PLYP-D3(BJ)": 2.73, "CCSD(T)": 2.46}, "agreement": "They agree on its sign, and span 0.53 eV (22% of ωB97M-V's).", "of_which_eV": {"spin–orbit": 0.0}}, "the_ion's_relaxation_from_the_neutral's_structure_in_ωB97M-V_eV": -0.03, "the_extra_electron's_orbital_in_the_relaxed_anion_in_ωB97M-V": {"percent_on": {"Co 3d": 61, "Co 4s": 29, "O 2p": 9}, "rms_radius_Å": 1.2, "without_that_electron_it_is_a": "quintet"}}, "breaking": {"a_threshold_is": "The least energy that an electron has to bring, for two parts at rest in their lowest forms. An ion can appear later than that, since no barrier or rate of breaking is calculated, and attachment happens only at the molecule's resonances, which aren't calculated either. A negative threshold means that the step gives out energy. To break a bond into neutrals or an ion pair, an electron usually has to excite the molecule first, which can take several eV more than the energy given. Only the breaks that are listed were calculated, and another, such as one within a ligand or the loss of H2 or HX, may need less.", "breaks": [{"parts": [{"species": "CoH", "name": "cobalt monohydride", "spins": {"CoH": "triplet", "CoH⁺": "quartet", "CoH⁻": "quartet"}, "in_ωB97M-V_eV": {"adiabatic ionisation energy": 8.07, "adiabatic electron affinity": 0.5}}, {"species": "O", "name": "oxygen atom", "spins": {"O": "triplet", "O⁺": "quartet", "O⁻": "doublet"}, "in_ωB97M-V_eV": {"adiabatic ionisation energy": 13.79, "adiabatic electron affinity": 1.47}}], "thresholds": [{"bond dissociation energy at 0 K": "Co(O)H → CoH + O", "eV": {"ωB97M-V": 3.65, "PBE0-D3(BJ)": 3.87, "r²SCAN-D4": 4.42, "B2GP-PLYP-D3(BJ)": 4.63, "CCSD(T)": 4.28}, "agreement": "They agree on its sign, and span 0.98 eV (27% of ωB97M-V's).", "of_which_eV": {"zero-point": -0.07, "spin–orbit": 0.0}}, {"dissociative ionisation": "e⁻ + Co(O)H → CoH⁺ + O + 2 e⁻", "eV": {"ωB97M-V": 11.72, "PBE0-D3(BJ)": 11.82, "r²SCAN-D4": 12.61, "B2GP-PLYP-D3(BJ)": 12.13, "CCSD(T)": 12.19}, "agreement": "They agree on its sign, and span 0.89 eV (8% of ωB97M-V's).", "of_which_eV": {"zero-point": -0.06, "spin–orbit": 0.0}, "dissociation_energy_of_Co(O)H⁺_into_these_in_ωB97M-V_eV": 5.34}, {"dissociative ionisation": "e⁻ + Co(O)H → CoH + O⁺ + 2 e⁻", "eV": {"ωB97M-V": 17.44, "PBE0-D3(BJ)": 17.7, "r²SCAN-D4": 18.11, "B2GP-PLYP-D3(BJ)": 18.28, "CCSD(T)": 17.78}, "agreement": "They agree on its sign, and span 0.84 eV (5% of ωB97M-V's).", "of_which_eV": {"zero-point": -0.07, "spin–orbit": 0.0}, "dissociation_energy_of_Co(O)H⁺_into_these_in_ωB97M-V_eV": 11.06}, {"dissociative attachment": "e⁻ + Co(O)H → CoH⁻ + O", "eV": {"ωB97M-V": 3.15, "PBE0-D3(BJ)": 3.23, "r²SCAN-D4": 3.67, "B2GP-PLYP-D3(BJ)": 3.93, "CCSD(T)": 3.64}, "agreement": "They agree on its sign, and span 0.78 eV (25% of ωB97M-V's).", "of_which_eV": {"zero-point": -0.09, "spin–orbit": 0.0}, "dissociation_energy_of_Co(O)H⁻_into_these_in_ωB97M-V_eV": 5.56}, {"dissociative attachment": "e⁻ + Co(O)H → CoH + O⁻", "eV": {"ωB97M-V": 2.18, "PBE0-D3(BJ)": 2.5, "r²SCAN-D4": 2.93, "B2GP-PLYP-D3(BJ)": 3.25, "CCSD(T)": 2.89}, "agreement": "They agree on its sign, and span 1.07 eV (49% of ωB97M-V's).", "of_which_eV": {"zero-point": -0.07, "spin–orbit": 0.0}, "dissociation_energy_of_Co(O)H⁻_into_these_in_ωB97M-V_eV": 4.59}, {"ion pair": "e⁻ + Co(O)H → CoH⁺ + O⁻ + e⁻", "eV": {"ωB97M-V": 10.25, "PBE0-D3(BJ)": 10.46, "r²SCAN-D4": 11.12, "B2GP-PLYP-D3(BJ)": 10.75, "CCSD(T)": 10.79}, "agreement": "They agree on its sign, and span 0.87 eV (8% of ωB97M-V's).", "of_which_eV": {"zero-point": -0.06, "spin–orbit": 0.0}}]}, {"parts": [{"species": "CoO", "name": "cobalt monoxide", "spins": {"CoO": "quartet", "CoO⁺": "quintet", "CoO⁻": "quintet"}, "in_ωB97M-V_eV": {"adiabatic ionisation energy": 8.7, "adiabatic electron affinity": 1.51}}, {"species": "H", "name": "hydrogen atom", "spins": {"H": "doublet", "H⁺": "singlet", "H⁻": "singlet"}, "in_ωB97M-V_eV": {"adiabatic ionisation energy": 13.45, "adiabatic electron affinity": 0.76}}], "thresholds": [{"bond dissociation energy at 0 K": "Co(O)H → CoO + H", "eV": {"ωB97M-V": 2.42, "PBE0-D3(BJ)": 2.46, "r²SCAN-D4": 2.54, "B2GP-PLYP-D3(BJ)": 3.11, "CCSD(T)": 2.49}, "agreement": "They agree on its sign, and span 0.69 eV (29% of ωB97M-V's).", "of_which_eV": {"zero-point": -0.12, "spin–orbit": 0.0}}, {"dissociative ionisation": "e⁻ + Co(O)H → CoO⁺ + H + 2 e⁻", "eV": {"ωB97M-V": 11.12, "PBE0-D3(BJ)": 11.05, "r²SCAN-D4": 11.19, "B2GP-PLYP-D3(BJ)": 11.19, "CCSD(T)": 11.18}, "agreement": "They agree on its sign, and span 0.14 eV (1% of ωB97M-V's).", "of_which_eV": {"zero-point": -0.13, "spin–orbit": 0.0}, "dissociation_energy_of_Co(O)H⁺_into_these_in_ωB97M-V_eV": 4.74}, {"dissociative ionisation": "e⁻ + Co(O)H → CoO + H⁺ + 2 e⁻", "eV": {"ωB97M-V": 15.87, "PBE0-D3(BJ)": 16.1, "r²SCAN-D4": 16.14, "B2GP-PLYP-D3(BJ)": 16.69, "CCSD(T)": 16.09}, "agreement": "They agree on its sign, and span 0.82 eV (5% of ωB97M-V's).", "of_which_eV": {"zero-point": -0.12, "spin–orbit": 0.0}, "dissociation_energy_of_Co(O)H⁺_into_these_in_ωB97M-V_eV": 9.49}, {"dissociative attachment": "e⁻ + Co(O)H → CoO⁻ + H", "eV": {"ωB97M-V": 0.91, "PBE0-D3(BJ)": 0.9, "r²SCAN-D4": 0.96, "B2GP-PLYP-D3(BJ)": 1.17, "CCSD(T)": 0.93}, "agreement": "They agree on its sign, and span 0.27 eV (30% of ωB97M-V's).", "of_which_eV": {"zero-point": -0.12, "spin–orbit": 0.0}, "dissociation_energy_of_Co(O)H⁻_into_these_in_ωB97M-V_eV": 3.31}, {"dissociative attachment": "e⁻ + Co(O)H → CoO + H⁻", "eV": {"ωB97M-V": 1.66, "PBE0-D3(BJ)": 1.88, "r²SCAN-D4": 1.86, "B2GP-PLYP-D3(BJ)": 2.61, "CCSD(T)": 1.77}, "agreement": "They agree on its sign, and span 0.95 eV (57% of ωB97M-V's).", "of_which_eV": {"zero-point": -0.12, "spin–orbit": 0.0}, "dissociation_energy_of_Co(O)H⁻_into_these_in_ωB97M-V_eV": 4.06}, {"ion pair": "e⁻ + Co(O)H → CoO⁺ + H⁻ + e⁻", "eV": {"ωB97M-V": 10.35, "PBE0-D3(BJ)": 10.47, "r²SCAN-D4": 10.51, "B2GP-PLYP-D3(BJ)": 10.68, "CCSD(T)": 10.45}, "agreement": "They agree on its sign, and span 0.33 eV (3% of ωB97M-V's).", "of_which_eV": {"zero-point": -0.13, "spin–orbit": 0.0}}]}], "notes": ["In ωB97M-V the lowest dissociative ionisation here is e⁻ + Co(O)H → CoO⁺ + H + 2 e⁻, at 11.12 eV. It's the lowest in the other methods too.", "In ωB97M-V the lowest dissociative attachment here is e⁻ + Co(O)H → CoO⁻ + H, at 0.91 eV. It's the lowest in the other methods too."]}, "structures": [{"species": "Co(O)H", "spin": "quintet", "⟨S²⟩_in_ωB97M-V": 6.02, "spins_relaxed": ["singlet", "triplet", "quintet"], "electronic_energies_of_other_low_spins_over_this_one_eV": {"triplet": {"ωB97M-V": 0.42, "PBE0-D3(BJ)": 0.52, "r²SCAN-D4": 0.88, "B2GP-PLYP-D3(BJ)": 0.95, "note": "This is a mixture of spins (⟨S²⟩ is 2.98 in ωB97M-V), so the pure triplet's gap may differ much."}}, "starts_relaxed": {"by the learned potential": 26, "by DFT": 15}, "in_ωB97X-D3(BJ)": {"parts": [{"part": "Co", "count": 1, "Hirshfeld_charge_e": 0.49, "Hirshfeld_spin": 3.0}, {"part": "O", "count": 1, "distances_Å": {"Co–O": 1.629}, "Hirshfeld_charge_e": -0.31, "Hirshfeld_spin": 1.01}, {"part": "H", "count": 1, "distances_Å": {"Co–H": 1.61}, "Hirshfeld_charge_e": -0.18, "Hirshfeld_spin": -0.01}], "angles_degrees": {"H–Co–O": [177]}, "zero_point_energy_eV": 0.176, "harmonic_wavenumbers_cm⁻¹": "97 105 839 1801", "atoms_Å": "Co 0.000 0.000 0.000; O -0.852 -1.337 -0.373; H 0.900 1.300 0.304"}}, {"species": "Co(O)H⁺", "spin": "quartet", "⟨S²⟩_in_ωB97M-V": 3.76, "spins_relaxed": ["doublet", "quartet", "sextet"], "starts_relaxed": {"by the learned potential": 40, "by DFT": 16}, "in_ωB97X-D3(BJ)": {"parts": [{"part": "Co", "count": 1, "Hirshfeld_charge_e": 1.03, "Hirshfeld_spin": 2.65}, {"part": "O", "count": 1, "distances_Å": {"Co–O": 1.712}, "Hirshfeld_charge_e": -0.26, "Hirshfeld_spin": 0.34}, {"part": "H", "count": 1, "distances_Å": {"Co–H": 2.433}, "Hirshfeld_charge_e": 0.22, "Hirshfeld_spin": 0.01}], "angles_degrees": {"H–Co–O": [18]}, "zero_point_energy_eV": 0.325, "harmonic_wavenumbers_cm⁻¹": "646 785 3816", "atoms_Å": "Co 0.000 0.000 0.000; O -1.077 1.107 -0.737; H -1.891 1.484 -0.375"}}, {"species": "Co(O)H⁻", "spin": "quartet", "⟨S²⟩_in_ωB97M-V": 3.78, "spins_relaxed": ["doublet", "quartet"], "starts_relaxed": {"by the learned potential": 40, "by DFT": 9}, "in_ωB97X-D3(BJ)": {"parts": [{"part": "Co", "count": 1, "Hirshfeld_charge_e": -0.11, "Hirshfeld_spin": 2.5}, {"part": "O", "count": 1, "distances_Å": {"Co–O": 1.674}, "Hirshfeld_charge_e": -0.63, "Hirshfeld_spin": 0.49}, {"part": "H", "count": 1, "distances_Å": {"Co–H": 1.647}, "Hirshfeld_charge_e": -0.26, "Hirshfeld_spin": 0.0}], "angles_degrees": {"H–Co–O": [180]}, "zero_point_energy_eV": 0.185, "harmonic_wavenumbers_cm⁻¹": "287 288 867 1550", "atoms_Å": "Co 0.000 0.000 0.000; O -0.892 -1.371 -0.354; H 0.879 1.349 0.347"}}], "notes_on_the_results": {"doubts": ["ωB97M-V is 0.71 eV from CCSD(T) for e⁻ + Co(O)H → CoH + O⁻ (and over 0.35 eV for the adiabatic ionisation energy and 4 more thresholds), so the main value is unsure.", "CCSD(T) is unsure, since its triples move it by 0.78 eV for e⁻ + Co(O)H → CoH⁺ + O + 2 e⁻ (and over 0.6 eV for 1 more threshold).", "The double hybrid lies 0.72 eV outside the other functionals' range for e⁻ + Co(O)H → CoO + H⁻. Either side may be wrong, as where one determinant describes a species badly.", "In the reference determinant of CCSD(T), CoH is a mixture of spins (⟨S²⟩ is 2.36, against 2.00 for a pure triplet), which makes CCSD(T) and B2GP-PLYP-D3(BJ) less sure.", "In B2GP-PLYP-D3(BJ), CoH slid away from the electronic state that it started in.", "The methods disagree on the spin of CoH⁻: the doublet is lower in B2GP-PLYP-D3(BJ), by up to 0.23 eV. The relaxed CoH⁻ is taken as the quartet in every method.", "In the reference determinant of B2GP-PLYP-D3(BJ), CoO is a mixture of spins (⟨S²⟩ is 4.24, against 3.75 for a pure quartet), which makes B2GP-PLYP-D3(BJ) less sure.", "The triplet of CoO⁻ lies too close to its quintet to be sure of its spin.", "In B2GP-PLYP-D3(BJ) and CCSD(T), Co(O)H⁺ at the neutral's structure slid away from the electronic state that it started in."]}, "run_times": ["search over shapes, conformers and spins, with the learned potential OrbMol-v2, 3 runs (2 to 3 atoms): 11 to 16 s each on 4 vCPUs (AMD EPYC).", "ωB97X-D3(BJ) relaxations of a neutral species, with its vibrations, and its single points in four functionals and with spin–orbit coupling, and its ions at that structure, its Hartree–Fock orbitals and its dipole in small fields, in PySCF, 5 runs (1 to 3 atoms): 6 to 324 s each on 4 vCPUs (AMD EPYC).", "CCSD(T) in a quadruple-zeta basis, in PySCF, 6 runs (2 to 3 atoms): 39 to 177 s each on 8 vCPUs (AMD EPYC).", "search over the ions' shapes, conformers and spins, with the learned potential OrbMol-v2 (3 atoms): 31 s on 4 vCPUs (AMD EPYC).", "ωB97X-D3(BJ) relaxations of a cation, with its vibrations, and its single points in four functionals and with spin–orbit coupling, in PySCF, 5 runs (1 to 3 atoms): 4 to 195 s each on 4 vCPUs (AMD EPYC).", "ωB97X-D3(BJ) relaxations of an anion, with its vibrations, and its single points in four functionals and with spin–orbit coupling, in PySCF, 5 runs (1 to 3 atoms): 4 to 273 s each on 4 vCPUs (AMD EPYC).", "CCSD(T) in a quadruple-zeta basis, in PySCF, 9 runs (1 to 2 atoms): 4 to 41 s each on 4 vCPUs (AMD EPYC)."]}